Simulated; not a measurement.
{"formula": "TlUH2Cl8", "space_group": "P-1", "property": "relaxed structure and formation energy", "method": {"name": "r²SCAN+rVV10", "program": "dft", "known_error": "On molecular and organic crystals with hydrogen in our tests, none with a Hubbard U, it put 14 formation energies 0.1 eV per atom below their measured enthalpies, and made volumes 5% too small, on average. Its competing phases and elements may have used any of our builds. Put on one zero, their energies agreed within 0.13 meV per atom in nine of ten, but about one magnetic run in fifty ended in another state."}, "notes": ["A learned potential took the relaxation's first steps, and DFT finished it. No distortion of lower symmetry was looked for, except any that an order of spins or orbitals brings, so the crystal may be unstable against one.", "The values with spin–orbit coupling rest on a further run, with no atom moved and the spins started along c. All the others leave it out. With Pa to Cm we haven't tested the coupling's effect on the formation energy against measurement, and it can differ much between functionals and between programs.", "The hull is built from a list of measured and predicted phases of these elements, in the same method. Most of those were relaxed by a learned potential and then loosely by DFT, which in a few left the potential's cell as it was.", "In our tests the cohesive energies of Th to Cm missed by up to 1 eV per atom.", "Without spin–orbit coupling, which lowers free atoms of Tl, Pb, Bi and Po, the cohesive energy is too high.", "A label such as Cl1 counts that element's sites, in the structure's order.", "Through its 6 Cl, Tl shares edges with 2 U. Through its 6 Cl, U shares edges with 2 Tl.", "The formation energy is relative to hcp Tl, α-U, H₂ molecules and Cl₂ molecules.", "Our list of phases has no other structure of this formula, so none was compared.", "A partly filled 5f shell has several states in r²SCAN, and a calculation can end in one that is up to 0.1 eV per atom above the lowest, with another gap and another ranking of the magnetic orders. In our tests against measurement, r²SCAN bound uranium's fluorides and chlorides too strongly, by 0.06 to 0.24 eV per atom, and most at its highest valences.", "The moments on uranium are the spins alone, without the orbital moment, which opposes the spin and is usually as large or larger. The real moments on uranium, and their order, may be quite different, or they may vanish.", "Uranium has no stable isotope, so this crystal is radioactive.", "With spin–orbit coupling a gap in r²SCAN+rVV10 is usually too narrow, so it needn't be nearer the real one than the gap without.", "r²SCAN+rVV10 can choose the wrong magnetic order, or give one to a crystal that really has none."], "caution": "Some of these results are doubtful; see the notes after them.", "values": {"formation_energy_eV_per_atom": -1.423, "energy_above_hull_meV_per_atom": 13, "cohesive_energy_eV_per_atom": 3.38, "band_gap_eV": 1.69, "gap_is_direct": true, "least_direct_gap_eV": 1.69, "density_g_per_cm3": 3.64, "volume_Å3_per_atom": 27.67, "magnetic_order": "ferromagnetic", "kind_of_order_is_decided_in_this_method": false, "net_moment_μB_per_formula_unit": 1.0, "formation_energy_with_spin_orbit_eV_per_atom": -1.417, "band_gap_with_spin_orbit_eV": 1.42, "dimensions_of_bonding": 1, "is_polar": false, "nearest_neighbours_Å": {"H–Cl": 1.3, "U–Cl": 2.51, "Tl–Cl": 3.12}, "neighbours": {"Tl": "6 Cl (2 at 3.12, 2 at 3.21 and 2 at 3.37 Å) [2 more Cl at 3.95 Å]", "U": "6 Cl (2 at 2.51, 2 at 2.53 and 2 at 2.54 Å) [UCl₆ octahedron]", "H": "1 Cl at 1.30 Å, facing 1 Cl at 2.42 Å (Cl–H···Cl 173°)", "Cl1 and Cl3": "1 U at 2.53 to 2.54 Å and 1 Tl at 3.12 to 3.21 Å", "Cl2": "1 H at 2.42 Å (bonded to another atom) and 1 U at 2.51 Å", "Cl4": "1 H at 1.30 Å and 1 Tl at 3.37 Å"}, "lowest_mixture_of_other_formulas": [{"formula": "TlUCl6", "space_group": "C2/m", "share_of_atoms": 0.667, "formation_energy_eV_per_atom": -1.838, "structure_is_from": "Alexandria"}, {"formula": "HCl", "space_group": "Cmc2_1", "share_of_atoms": 0.333, "formation_energy_eV_per_atom": -0.632, "structure_is_from": "the Materials Project"}], "energy_above_that_mixture_meV_per_atom": 13}, "structure": {"cell": {"a": 6.35, "b": 6.306, "c": 8.893, "alpha": 82.92, "beta": 72.71, "gamma": 78.17}, "sites": [["Tl", "1a", 0, 0, 0], ["U", "1b", 0, 0, 0.5], ["H", "2i", 0.2958, 0.5516, 0.7358], ["Cl", "2i", 0.2452, 0.1049, 0.6464], ["Cl", "2i", 0.2422, 0.6302, 0.4745], ["Cl", "2i", 0.2433, 0.129, 0.2353], ["Cl", "2i", 0.2971, 0.5131, 0.8822]], "relaxed_in": "r²SCAN+rVV10", "before_relaxation": {"source": "a calculated one from the Alexandria database", "space_group": "P-1", "cell": {"a": 6.969, "b": 7.133, "c": 9.042, "alpha": 84.21, "beta": 72.22, "gamma": 77.13}, "sites": [["Tl", "1a", 0, 0, 0], ["U", "1b", 0, 0, 0.5], ["H", "2i", 0.276, 0.6015, 0.7424], ["Cl", "2i", 0.201, 0.1314, 0.6431], ["Cl", "2i", 0.2314, 0.6712, 0.5028], ["Cl", "2i", 0.2379, 0.0839, 0.238], ["Cl", "2i", 0.2912, 0.5691, 0.8837]]}}, "notes_on_the_results": {"notes": ["Another state ties with parallel spins, which are shown by convention.", "The lowest orders that were compared lie within 1 meV per magnetic atom of each other, so in this method the crystal would order only below about 10 K, if at all, unless other pairs of spins couple more strongly.", "The strongest bonds, judged by their lengths, form chains, and the shortest contact between those is H–Cl at 3.05 Å. Between atoms other than H it is Cl–Cl at 3.47 Å.", "The magnetic order is undecided, since the lowest states are too close to rank with confidence.", "The band gap is direct, at the zone-boundary point k = (0.5, 0.5, 0). Both edges of the gap belong to the majority spin. The valence bands are as high at the zone-boundary point k = (0, 0, 0.5), to within 0.01 eV. r²SCAN puts the filled 5f levels of uranium too high and the empty ones too low, so the real gap may be much wider than r²SCAN's, as it was by 1.5 to 2 eV in our tests of three dioxides. Here k is in the reciprocal axes of the conventional cell."]}, "run_times": {"relaxation_and_ground_state": ["The learned potential PET-OMat, first guess at the structure, which DFT may not use (12 atoms): 13 s on 4 vCPUs (AMD EPYC).", "r²SCAN+rVV10 single point, 17 runs (spin-polarised): from 4 s (12 atoms, 32 k-points, light settings) to 29 s (24 atoms, 40 k-points, light settings) on 16 vCPUs, summing to 3.1 min.", "r²SCAN+rVV10 single point (12 atoms, 32 k-points, light settings): 10 s on 4 vCPUs (Intel Xeon).", "r²SCAN+rVV10 relaxation, 4 runs (spin-polarised): from 46 s (12 atoms, 32 k-points, 2 steps) to 13 min (12 atoms, 32 k-points, 24 steps) on 16 vCPUs, summing to 16 min.", "r²SCAN+rVV10 single point with band energies, 3 runs (12 atoms, spin-polarised): from 11 s (24 k-points, bands at 14 k-points) to 16 s (120 k-points, bands at 116 k-points) on 16 vCPUs, summing to 40 s.", "r²SCAN+rVV10+SOC single point with band energies, 2 runs (12 atoms, 24 k-points): 15 s (with a search for the band edges over many further k-points) and 33 s (bands at 14 k-points) on 16 vCPUs.", "Together these used 5.6 vCPU-hours."]}}